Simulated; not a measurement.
{"formula": "RbNaMnCl6", "space_group": "P312", "property": "Bader charges", "method": {"name": "r²SCAN+U+rVV10 (U = 1.7 eV on Mn), with Bader's analysis of the density", "program": "our DFT code", "known_error": "In our tests on over 100 crystals, our DFT code's and VASP's mean charges of an element differed by 0.01 e in the median, and by about 0.3 e at most, in perchlorates, where our DFT code's match a calculation with all the electrons."}, "notes": ["A Bader charge is not an oxidation state: in a salt it's usually smaller, and in an alloy it also counts how the atoms share the space.", "Our own script averages the atoms' charges, and gives any maximum of the density on a bond between two like atoms of a non-metal or metalloid to those atoms.", "The remaining notes are on the crystal's structure and ground state.", "In our tests on five chlorides and bromides, the gap in r²SCAN with a U was up to 1.5 eV too narrow.", "r²SCAN+U+rVV10 can choose the wrong magnetic order, or give one to a crystal that really has none."], "caution": "The crystal's structure or ground state is in some doubt; see the notes after the results.", "values": {"mean_charges_e": {"Rb": 0.89, "Na": 0.88, "Mn": 1.69, "Cl": -0.58}, "mean_basin_volumes_Å3": {"Rb": 28.6, "Na": 9.0, "Mn": 8.4, "Cl": 33.2}}, "structure": {"cell": {"a": 6.685, "c": 6.805}, "sites": [["Rb", "1a", 0, 0, 0], ["Na", "1d", "1/3", "2/3", 0.5], ["Mn", "1f", "2/3", "1/3", 0.5], ["Cl", "6l", 0.3932, 0.0498, 0.6965]], "relaxed_in": "r²SCAN+U+rVV10 (U = 1.7 eV on Mn)", "starting_structure": "a calculated one from the Alexandria database"}, "ground_state": {"method": "r²SCAN+U+rVV10", "program": "our DFT code", "energy_above_hull_meV_per_atom": 81, "magnetic_order": "ferromagnetic", "kind_of_order_is_decided_in_this_method": false}, "notes_on_the_results": {"notes": ["The basins leave out 7% of the cell, where the density is under 0.001 electrons per bohr³.", "The remaining notes are on the crystal's structure and ground state.", "The magnetic order is undecided, since the lowest states are too close to rank with confidence."]}, "run_times": {"this_property": ["Our DFT code, r²SCAN+U+rVV10 single point with Bader charges (9 atoms, 150 k-points, spin-polarised): 1.8 min on 4 vCPUs (Intel Xeon)."]}}